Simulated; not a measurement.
{"material": "amorphous Sm₀.₉Ta₀.₁O₁.₆ on GaN", "family": "amorphous insulators on GaN and silicon carbide", "design": {"channel": "GaN", "host": "Sm", "guest": "Ta", "share": 0.1, "nitrogen": 0}, "what": "one cell of amorphous Sm₀.₉Ta₀.₁O₁.₆", "formula": "Sm34Ta4O61", "method": "Quenched from the melt with the learned potential PET-MAD, which also gave the vibrations, and relaxed with its cell in r²SCAN (our DFT code). The gap with vibrations is from one snapshot, so its difference from the gap at rest is noisy. A gap is at Γ. It passes over one filled level for every 20 anions, and up to as many empty ones that are spread over fewer than ten atoms. The optical permittivity is from r²SCAN in VASP.", "check_against_measurements": {"summary": "Barriers for holes were compared with 18 photoemission values from three groups, mostly of simple oxides on GaN. A change of insulator within one group's values was 0.63 eV off, against 1.03 eV for predicting no change, but among the metal oxides alone it was hardly better than predicting no change. Barriers for electrons failed the same check (1.6 eV off, no better than no change), and oxynitrides, the interface's own dipole and the other properties are unchecked.", "properties": {"barrier for holes": {"bar": "missed, with an error in a change of 0.63 eV, where 0.5 was allowed and predicting no change gives 1.03", "least_change_taken_as_resolved": "0.65 eV"}}, "failed": {"barrier for electrons": "an error in a change of 1.63 eV, against a bar of 0.50 and 1.60 for predicting no change"}}, "known_limit": "Against 12 measured cases on GaN and SiC, ten of this method's conduction edges were within about 0.8 eV, as often high as low. MgO's was about 3 eV too low, and that of an oxide of Al and Ti 1.5 eV too high. So a change in the barrier for electrons between insulators was no better than predicting none. Where our DFT code holds a lanthanide's 4f shell in the core, it uses pslibrary's PAW files with an added f projector. That projector was set by agreement with VASP, so a repeat in VASP isn't wholly independent.", "caveats": ["The learned potential treated Sm as Y. DFT has Sm with its 4f shell in the core, so the edges leave out any 4f levels.", "By our own rule, a cell is partly crystallised if its cations' strongest Bragg peak is over half a perfect crystal's. Glassy ones have 0.15 to 0.4 of it, and some lie between.", "The hybrid's gaps of these glasses can miss those of real films by about 2 eV either way. Silica's is 9.9 eV against a measured 8.9 (Afanas'ev and Stesmans, 2000), and MgO's barriers on GaN are 2.3 eV for holes and 0.1 for electrons, against a measured 1.2 and 2.8 (Supardan and colleagues, 2019)."], "quench_ps": 14.4, "partly_crystallised": false, "density_g_cm3": 7.458, "optical_permittivity_zz": 4.11, "gap_ev": {"r2scan": 4.133, "hse06": 5.092, "dielectric_dependent_pbe0": 5.768, "dielectric_dependent_pbe0_with_vibrations": 5.648}, "cations": {"Sm": {"anions_around": 6.647, "median_bond_angstrom": 2.372}, "Ta": {"anions_around": 5.5, "median_bond_angstrom": 1.971}}, "largest_force_left_ev_angstrom": 0.051, "structure_from_learned_potential": {"lattice_angstrom": [[11.315, 0.0, 0.0], [0.0, 11.315, 0.0], [0.0, 0.0, 11.315]], "sites_fractional": [["Sm", 0.9041, 0.3834, 0.5625], ["Sm", 0.8834, 0.8538, 0.2634], ["Sm", 0.0895, 0.3668, 0.1149], ["Sm", 0.1747, 0.6081, 0.6558], ["Sm", 0.025, 0.594, 0.2932], ["O", 0.5129, 0.3925, 0.1145], ["O", 0.5015, 0.3213, 0.8371], ["Sm", 0.8727, 0.1106, 0.0727], ["O", 0.5148, 0.5716, 0.6553], ["O", 0.9488, 0.7302, 0.4034], ["O", 0.9686, 0.0428, 0.899], ["O", 0.1842, 0.1987, 0.0749], ["O", 0.1532, 0.8875, 0.8651], ["Sm", 0.3728, 0.2614, 0.0483], ["O", 0.4646, 0.7, 0.4077], ["O", 0.803, 0.2271, 0.9337], ["O", 0.9781, 0.2179, 0.2001], ["O", 0.7302, 0.9641, 0.1184], ["Sm", 0.5997, 0.5815, 0.1341], ["O", 0.3982, 0.1884, 0.2187], ["Ta", 0.6501, 0.8822, 0.9968], ["O", 0.2007, 0.7174, 0.2581], ["Sm", 0.1636, 0.0706, 0.9252], ["O", 0.977, 0.7271, 0.9072], ["Sm", 0.1978, 0.3573, 0.4287], ["O", 0.0269, 0.4368, 0.9505], ["Sm", 0.5069, 0.3394, 0.3041], ["Sm", 0.8339, 0.3346, 0.2813], ["O", 0.1901, 0.4869, 0.2726], ["O", 0.4317, 0.1849, 0.6242], ["O", 0.2608, 0.9455, 0.3198], ["O", 0.2584, 0.5018, 0.8168], ["O", 0.4874, 0.8842, 0.0266], ["Ta", 0.3186, 0.5598, 0.9586], ["O", 0.26, 0.7079, 0.0034], ["Sm", 0.6486, 0.3227, 0.9863], ["Sm", 0.6058, 0.555, 0.4738], ["O", 0.2295, 0.1705, 0.4415], ["O", 0.0837, 0.0036, 0.6077], ["O", 0.721, 0.2244, 0.1664], ["Sm", 0.5076, 0.1277, 0.806], ["O", 0.6802, 0.7391, 0.2623], ["O", 0.6595, 0.467, 0.2938], ["O", 0.8143, 0.2319, 0.4623], ["Sm", 0.3506, 0.8419, 0.1811], ["Sm", 0.9905, 0.8667, 0.7697], ["Sm", 0.6782, 0.8968, 0.6714], ["O", 0.2461, 0.664, 0.4811], ["Sm", 0.8731, 0.6763, 0.5806], ["O", 0.9558, 0.7064, 0.1495], ["O", 0.5047, 0.9274, 0.2812], ["Sm", 0.6225, 0.6345, 0.8102], ["O", 0.6783, 0.7459, 0.5166], ["O", 0.2737, 0.434, 0.0527], ["O", 0.5302, 0.809, 0.7709], ["O", 0.8563, 0.9672, 0.652], ["O", 0.714, 0.5047, 0.9718], ["Sm", 0.3938, 0.0456, 0.4154], ["Sm", 0.3457, 0.8451, 0.8684], ["Ta", 0.6225, 0.842, 0.3826], ["O", 0.5432, 0.932, 0.5202], ["O", 0.7013, 0.9665, 0.868], ["O", 0.6931, 0.7261, 0.9985], ["O", 0.377, 0.458, 0.3881], ["O", 0.5593, 0.1584, 0.3676], ["Sm", 0.1367, 0.0631, 0.2283], ["Sm", 0.8442, 0.1283, 0.7816], ["Sm", 0.0865, 0.809, 0.0406], ["Ta", 0.3177, 0.6089, 0.3285], ["O", 0.9613, 0.2442, 0.6816], ["O", 0.0506, 0.7547, 0.625], ["O", 0.556, 0.3701, 0.517], ["O", 0.3088, 0.9298, 0.5561], ["O", 0.2305, 0.4079, 0.608], ["O", 0.9269, 0.4698, 0.1741], ["O", 0.4158, 0.6379, 0.1918], ["O", 0.5308, 0.1492, 0.004], ["O", 0.233, 0.952, 0.0796], ["Sm", 0.8964, 0.5791, 0.9998], ["Sm", 0.5782, 0.0905, 0.186], ["Sm", 0.6276, 0.1979, 0.5329], ["Sm", 0.2458, 0.1013, 0.6456], ["O", 0.9926, 0.9614, 0.134], ["O", 0.0008, 0.5127, 0.6707], ["O", 0.0134, 0.9733, 0.3684], ["O", 0.4781, 0.5925, 0.9459], ["O", 0.0048, 0.4098, 0.4045], ["O", 0.7511, 0.9465, 0.3827], ["Sm", 0.4236, 0.3904, 0.6681], ["Sm", 0.1415, 0.8594, 0.4739], ["O", 0.3434, 0.0307, 0.8194], ["Sm", 0.9323, 0.0688, 0.5088], ["O", 0.6659, 0.1099, 0.6962], ["Sm", 0.0932, 0.3689, 0.783], ["Sm", 0.423, 0.7706, 0.5919], ["O", 0.7774, 0.5178, 0.5411], ["O", 0.1976, 0.2144, 0.8013], ["O", 0.3021, 0.726, 0.7301], ["O", 0.7759, 0.7344, 0.7376]]}, "structure_after_r2scan": {"lattice_angstrom": [[11.351, 0.059, -0.175], [0.059, 11.576, 0.299], [-0.175, 0.299, 11.553]], "sites_fractional": [["Sm", 0.8665, 0.3827, 0.5591], ["Sm", 0.8916, 0.8574, 0.2536], ["Sm", 0.0784, 0.3625, 0.1276], ["Sm", 0.1724, 0.6066, 0.692], ["Sm", 0.9843, 0.5739, 0.321], ["O", 0.4863, 0.4247, 0.0631], ["O", 0.5092, 0.3249, 0.8159], ["Sm", 0.878, 0.1152, 0.0569], ["O", 0.5235, 0.58, 0.6441], ["O", 0.9661, 0.7437, 0.4072], ["O", 0.9719, 0.0382, 0.8829], ["O", 0.1496, 0.1994, 0.0527], ["O", 0.1621, 0.8724, 0.8726], ["Sm", 0.3407, 0.2776, 0.9895], ["O", 0.452, 0.7106, 0.3959], ["O", 0.8038, 0.2331, 0.9064], ["O", 0.9649, 0.2093, 0.2039], ["O", 0.7412, 0.9686, 0.117], ["Sm", 0.6111, 0.5922, 0.1296], ["O", 0.3749, 0.1964, 0.175], ["Ta", 0.6646, 0.8864, 0.0016], ["O", 0.2153, 0.724, 0.2767], ["Sm", 0.1701, 0.0546, 0.9252], ["O", 0.9973, 0.7137, 0.9099], ["Sm", 0.1816, 0.3563, 0.4639], ["O", 0.0206, 0.4332, 0.9557], ["Sm", 0.4413, 0.3658, 0.2554], ["Sm", 0.8098, 0.3205, 0.2748], ["O", 0.18, 0.4994, 0.3212], ["O", 0.4282, 0.201, 0.6091], ["O", 0.2697, 0.9446, 0.3223], ["O", 0.2871, 0.4828, 0.8897], ["O", 0.5063, 0.8875, 0.0383], ["Ta", 0.3486, 0.5477, 0.0237], ["O", 0.2732, 0.695, 0.0348], ["Sm", 0.6466, 0.3275, 0.9666], ["Sm", 0.6133, 0.5573, 0.4501], ["O", 0.2264, 0.173, 0.4377], ["O", 0.0819, 0.9974, 0.6005], ["O", 0.7141, 0.2232, 0.1369], ["Sm", 0.5077, 0.1245, 0.7952], ["O", 0.6665, 0.7378, 0.2705], ["O", 0.6305, 0.4505, 0.2778], ["O", 0.8047, 0.2204, 0.4563], ["Sm", 0.3666, 0.8345, 0.1972], ["Sm", 0.9916, 0.8609, 0.7736], ["Sm", 0.6772, 0.8965, 0.6677], ["O", 0.2544, 0.6575, 0.5087], ["Sm", 0.8776, 0.6778, 0.5791], ["O", 0.9556, 0.6978, 0.1579], ["O", 0.5136, 0.941, 0.2831], ["Sm", 0.6187, 0.6341, 0.8131], ["O", 0.6739, 0.7441, 0.5152], ["O", 0.2709, 0.4217, 0.1155], ["O", 0.5327, 0.8096, 0.77], ["O", 0.8579, 0.962, 0.6455], ["O", 0.707, 0.5132, 0.9653], ["Sm", 0.3942, 0.0511, 0.4163], ["Sm", 0.3612, 0.8246, 0.8833], ["Ta", 0.628, 0.849, 0.3829], ["O", 0.5454, 0.9301, 0.5095], ["O", 0.6969, 0.9734, 0.8678], ["O", 0.7204, 0.7361, 0.0084], ["O", 0.3906, 0.4566, 0.4288], ["O", 0.5347, 0.1951, 0.3428], ["Sm", 0.1442, 0.0661, 0.2202], ["Sm", 0.8438, 0.1274, 0.7612], ["Sm", 0.1002, 0.793, 0.0534], ["Ta", 0.3104, 0.6093, 0.3575], ["O", 0.9744, 0.2455, 0.6719], ["O", 0.0548, 0.7516, 0.6321], ["O", 0.6474, 0.3897, 0.564], ["O", 0.3119, 0.9335, 0.5605], ["O", 0.2225, 0.4169, 0.6438], ["O", 0.9057, 0.4639, 0.1763], ["O", 0.4095, 0.5895, 0.2097], ["O", 0.514, 0.1652, 0.9853], ["O", 0.2472, 0.9472, 0.0838], ["Sm", 0.8937, 0.5814, 0.0003], ["Sm", 0.5561, 0.105, 0.1686], ["Sm", 0.6148, 0.2121, 0.5171], ["Sm", 0.2424, 0.0926, 0.6454], ["O", 0.0045, 0.9588, 0.1205], ["O", 0.9778, 0.5088, 0.6664], ["O", 0.0197, 0.9741, 0.3545], ["O", 0.4831, 0.6377, 0.9675], ["O", 0.9917, 0.3802, 0.4118], ["O", 0.7607, 0.9421, 0.3831], ["Sm", 0.431, 0.4045, 0.6552], ["Sm", 0.1425, 0.8529, 0.4711], ["O", 0.3477, 0.0149, 0.8109], ["Sm", 0.9256, 0.0605, 0.489], ["O", 0.6601, 0.1017, 0.6752], ["Sm", 0.0834, 0.3551, 0.7904], ["Sm", 0.4247, 0.7639, 0.5923], ["O", 0.8168, 0.546, 0.4487], ["O", 0.2269, 0.2184, 0.8187], ["O", 0.3157, 0.7125, 0.7428], ["O", 0.779, 0.7277, 0.741]]}, "run_times": ["r²SCAN and HSE06 on the channel's crystal in our DFT code (4 atoms): 11 s on 16 vCPUs (Intel Xeon).", "melt, quench and vibrations of the glass with PET-MAD, 6 runs (99 atoms): 918 to 1,088 s each on 4 vCPUs (Intel Xeon).", "r²SCAN relaxation of the glass in our DFT code, 6 runs (99 atoms): 231 to 822 s each on 16 vCPUs (AMD EPYC, Intel Xeon).", "levels of the glass in our DFT code, once with HSE06 and twice with dielectric-dependent PBE0, 6 runs (99 atoms): 225 to 542 s each on 16 vCPUs (AMD EPYC, Intel Xeon).", "melt and quench of the insulator on the channel with PET-MAD, 10 runs (281 atoms): 718 to 1,325 s each on 16 vCPUs (AMD EPYC, Intel Xeon).", "r²SCAN relaxation of the stack in our DFT code, 10 runs (371 atoms): 453 to 1,570 s each on 16 vCPUs (AMD EPYC, Intel Xeon)."]}